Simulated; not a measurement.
{"formula": "C14H11NO4S", "space_group": "P-1", "property": "effective masses", "method": {"name": "r²SCAN+rVV10 without spin–orbit coupling or phonons, as the bare bands' conductivity masses, averaged over each edge's carriers at 300 K", "program": "The DFT code and BoltzTraP2 26.3.1"}, "notes": ["A carrier's mass is the harmonic mean over directions.", "The distance to the next band is the least at one k-point, among the states within 0.1 eV of the edge.", "A density-of-states mass gives the effective density of states at 300 K, and can lie under the conductivity mass where a band isn't parabolic.", "Values are capped at 50 mₑ. A heavier mass is only rough, and the interpolation's noise can make it far too light.", "Coordinates of k are in the reciprocal axes of the conventional cell.", "The remaining notes are on the crystal's structure and ground state.", "In a crystal of molecules, the gap in r²SCAN+rVV10 was typically 35 to 45% narrower than by G₀W₀ in our tests."], "structure": {"cell": {"a": 8.144, "b": 8.648, "c": 10.074, "alpha": 99.34, "beta": 93.1, "gamma": 115.25}, "sites": [["C", "2i", 0.0206, 0.2277, 0.0395], ["C", "2i", 0.0185, 0.5309, 0.8298], ["C", "2i", 0.0289, 0.2819, 0.4694], ["C", "2i", 0.0546, 0.8924, 0.3578], ["C", "2i", 0.0901, 0.691, 0.9213], ["C", "2i", 0.1051, 0.8349, 0.4681], ["C", "2i", 0.1287, 0.1647, 0.6889], ["C", "2i", 0.166, 0.5525, 0.2257], ["C", "2i", 0.202, 0.3102, 0.0976], ["C", "2i", 0.2132, 0.3398, 0.5173], ["C", "2i", 0.2598, 0.2804, 0.6255], ["C", "2i", 0.274, 0.4692, 0.1895], ["C", "2i", 0.3467, 0.8493, 0.6214], ["C", "2i", 0.4672, 0.5215, 0.2373], ["H", "2i", 0.0081, 0.6726, 0.6159], ["H", "2i", 0.0365, 0.894, 0.0345], ["H", "2i", 0.1082, 0.4713, 0.8022], ["H", "2i", 0.1607, 0.9828, 0.3105], ["H", "2i", 0.1721, 0.1211, 0.7731], ["H", "2i", 0.2246, 0.6778, 0.2955], ["H", "2i", 0.2334, 0.7532, 0.9649], ["H", "2i", 0.2948, 0.7074, 0.6064], ["H", "2i", 0.3021, 0.8973, 0.7131], ["H", "2i", 0.3195, 0.4312, 0.4707], ["H", "2i", 0.4952, 0.911, 0.6318], ["O", "2i", 0.2875, 0.8982, 0.506], ["O", "2i", 0.343, 0.0935, 0.1381], ["O", "2i", 0.4367, 0.2453, 0.9492], ["O", "2i", 0.4465, 0.3329, 0.6704], ["N", "2i", 0.4602, 0.5799, 0.8093], ["S", "2i", 0.3826, 0.2473, 0.0829]], "relaxed_in": "r²SCAN+rVV10", "starting_structure": "a measured one from the Crystallography Open Database"}, "values": {"electron_mass_mₑ": 8.3, "electron_masses_by_direction_mₑ": {"at 6° from a": 3.3, "at 15° from the normal to the ac plane": 22, "at 2° from the normal to the ab plane": "over 50"}, "electron_density_of_states_mass_mₑ": 7.3, "effective_density_of_conduction_states_at_300_K_per_cm3": 4.9e+20, "conduction_bottom_at": "zone-boundary point k = (0.5, −0.5, 0)", "distance_to_the_next_conduction_band_eV": 0.19, "hole_mass_mₑ": 20, "hole_masses_by_direction_mₑ": {"along a": 6.6, "at 19° from the normal to the ac plane": "over 50", "at 7° from the normal to the ab plane": "over 50"}, "hole_density_of_states_mass_mₑ": 13, "effective_density_of_valence_states_at_300_K_per_cm3": 1.2e+21, "valence_top_at": "near k = (0.51, −0.23, 0)", "distance_to_the_next_valence_band_eV": 0.07}, "ground_state": {"method": "r²SCAN+rVV10", "program": "dft", "energy_above_hull_meV_per_atom": 287, "magnetic_order": "none"}, "notes_on_the_results": {"notes": ["Electrons, whose edge lies at the zone-boundary point k = (0.5, −0.5, 0): 3.26 mₑ at 6° from a, 22.4 at 15° from the normal to the ac plane and 130 at 2° from the normal to the ab plane, with a harmonic mean of 8.34. Their density-of-states mass, with all bands and valleys, is 7.26 mₑ. At the edge's own wavevector, the next band lies 0.35 eV higher. Among the states within 0.1 eV of the edge, that vertical distance falls to about 0.19 eV.", "The valence band comes within 0.02 eV of its top at the zone-boundary point k = (0.5, −0.5, 0) too.", "Holes, whose edge lies at a point near k = (0.51, −0.23, 0): 6.61 mₑ along a, 530 at 19° from the normal to the ac plane and 1400 at 7° from the normal to the ab plane, with a harmonic mean of 19.5. Their band comes within 0.02 eV of that edge at the zone-boundary point k = (0.5, −0.5, 0), where the gap counts as direct. Their density-of-states mass, with all bands and valleys, is 12.8 mₑ. At the edge's own wavevector, the next band lies 0.14 eV lower. Among the states within 0.1 eV of the edge, that vertical distance falls to about 0.07 eV.", "The remaining notes are on the crystal's structure and ground state.", "Its volume ends 5% smaller than in the measured structure from which it began. The calculation leaves out thermal and zero-point expansion."], "on_the_method": {"known_error": "We have no test on crystals of molecules or on bands as narrow as its electrons' and holes', whose masses depend strongly on the functional, and whose real carriers often hop as small polarons."}}, "run_times": {"this_property": ["r²SCAN+rVV10 single point with band energies, 5 runs (62 atoms, 18 k-points): from 10 s (bands at 1 k-point) to 55 s (bands at 320 k-points) on 16 vCPUs (Intel Xeon), summing to 2.9 min.", "BoltzTraP2, band interpolation and Boltzmann transport (62 atoms, 4 bands, 293 irreducible k-points): 4 s on 4 vCPUs (Intel Xeon).", "Together these used 47 vCPU-minutes."]}}